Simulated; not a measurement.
{"formula": "Th2NiB10", "space_group": "Pbam", "property": "surface energy and work function", "of": {"face": "(1 0 0)", "terminations": ["half a plane of ThB2, with B at 0.25 Å beneath it as cut", "half a plane of ThB2, with ThB2 at 0.58 Å beneath it as cut"]}, "method": {"name": "r²SCAN on a slab", "program": "dft", "known_error": "In our r²SCAN tests, work functions were 0.2 eV too low on average and up to 0.7 (37 faces of 16 crystals), and five elements' mean surface energies within 21% of measurement; compounds' are untested."}, "notes": ["The slab has no spin, so any moment that Ni would take up at the face is left out.", "The surface stress is rough: in our test on one face of a metal, it went from 0.8 to 1.9 N/m with the mesh and the thickness.", "The cut leaves half of one plane on each side, and a face that ends in a whole plane can have very different values.", "The cut breaks 42.7 Th–B (2.90 to 3.01 Å), 19.2 B–B (1.76 to 1.79 Å), 6.4 Ni–B (2.11 to 2.16 Å), 6.4 Th–Ni (3.11 Å) and 5.3 Th–Th (3.75 to 3.80 Å) bonds per nm², for the two new faces together.", "The slab's two sides differ, so its energy and stress are their means, and any pair of numbers is in the order of the terminations.", "The slab is bare and stoichiometric. A learned potential (PET-OMat) chose its cut and starting positions, from which r²SCAN relaxed it, with its middle held. A reconstruction may have been missed, and no other thickness was tried.", "The values leave out spin–orbit coupling."], "structure": {"cell": {"a": 5.641, "b": 11.2, "c": 4.178}, "sites": [["Th", "4g", 0.1938, 0.3639, 0], ["Ni", "2b", 0, 0, 0.5], ["B", "4h", 0.0351, 0.1882, 0.5], ["B", "4h", 0.1254, 0.5405, 0.5], ["B", "4h", 0.1534, 0.697, 0.5], ["B", "8i", 0.2005, 0.1135, 0.2001]], "relaxed_in": "r²SCAN", "starting_structure": "a measured one from the Crystallography Open Database", "slab": {"atoms": 104, "thickness_A": 11.3, "surface_cell": {"a": 8.36, "b": 11.2, "gamma": 90.0}}}, "values": {"mean_surface_energy_J_per_m2": 2.42, "work_function_eV": [4.37, 3.03], "mean_tensile_surface_stress_averaged_over_directions_N_per_m": 1.3, "outer_atoms_move_out_from_slab_middle_A": [{"B": -0.18, "Th": -0.22}, {"B": -0.15, "Th": -0.27}]}, "ground_state": {"method": "r²SCAN", "program": "dft", "energy_above_hull_meV_per_atom": 0, "magnetic_order": "none"}, "notes_on_the_results": {"notes": ["Another cut of this face gives 2.52 J/m², as the mean of its two sides."]}, "run_times": {"this_property": ["The learned potential PET-OMat, first guess at the structure, which DFT may not use (26 atoms): 13 s on 4 vCPUs (AMD EPYC).", "The learned potential PET-OMat, screening and relaxations of candidate slabs, 4 runs: from 56 s (at most 112 atoms, 1 face) to 5.5 min (at most 112 atoms, 12 faces) on 16 vCPUs, summing to 12 min.", "r²SCAN relaxation in a fixed cell, 4 runs (cell with vacuum): from 43 s (26 atoms, 63 k-points, 6 steps) to 4.1 min (104 atoms, 20 k-points, 6 steps) on 16 vCPUs (Intel Xeon), summing to 11 min.", "r²SCAN single point, 8 runs: from 40 s (26 atoms, 130 k-points, cell with vacuum) to 99 s (130 atoms, 30 k-points, cell with vacuum) on 16 vCPUs, summing to 8.0 min.", "Together these used 8.1 vCPU-hours.", "These runs were for 4 cuts of its faces together."]}}